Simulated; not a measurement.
{"formula": "C15H8F3NO2", "space_group": "Cc", "property": "relaxed structure and formation energy", "method": {"name": "r²SCAN+rVV10", "program": "dft", "known_error": "On molecular and organic crystals with hydrogen in our tests, none with a Hubbard U, it put 14 formation energies 0.1 eV per atom below their measured enthalpies, and made volumes 5% too small, on average. Its competing phases and elements may have used any of our builds. Put on one zero, their energies agreed within 0.13 meV per atom in nine of ten, but about one magnetic run in fifty ended in another state."}, "notes": ["A learned potential took the relaxation's first steps, and DFT finished it. No distortion of lower symmetry was looked for, except any that an order of spins or orbitals brings, so the crystal may be unstable against one.", "The hull is built from a list of measured and predicted phases of these elements, in the same method. Most of those were relaxed by a learned potential and then loosely by DFT, which in a few left the potential's cell as it was.", "The formation energy leaves out zero-point energy, which matters with so much hydrogen.", "The cohesive energy is relative to free atoms, and not to free molecules.", "An organic compound can lie far above the hull and still keep, since its bonds change only over high barriers.", "The groups are judged by their atoms' distances, and leave out bonds to metals.", "A label such as C1 counts that element's sites, in the structure's order.", "The formation energy is relative to graphite, H₂ molecules, O₂ molecules, N₂ molecules and F₂ molecules.", "Our list of phases has no other structure of this formula, so none was compared.", "In a crystal of molecules, the gap in r²SCAN+rVV10 was typically 35 to 45% narrower than by G₀W₀ in our tests."], "values": {"formation_energy_eV_per_atom": -0.364, "energy_above_hull_meV_per_atom": 269, "cohesive_energy_eV_per_atom": 5.45, "band_gap_eV": 2.99, "gap_is_direct": true, "least_direct_gap_eV": 2.99, "density_g_per_cm3": 1.66, "volume_Å3_per_atom": 10.07, "magnetic_order": "none", "covalent_groups_of_non_metals_per_formula_unit": {"C15H8F3NO2": 1}, "dimensions_of_bonding": 0, "is_polar": true, "nearest_neighbours_Å": {"C–H": 1.08, "C–O": 1.21, "C–F": 1.35, "C–C": 1.38, "C–N": 1.4}, "neighbours": {"C1, C2, C3, C4, C7, C8, C9 and C10": "1 H at 1.08 Å and 2 C at 1.38 to 1.40 Å (C–C–C 117 to 121°)", "C5": "3 F (2 at 1.35 and 1 at 1.36 Å) and 1 C at 1.49 Å", "C6, C14 and C15": "3 C at 1.38 to 1.49 Å", "C11": "2 C at 1.39 Å and 1 N at 1.41 Å", "C12 and C13": "1 O at 1.21 Å, 1 N at 1.40 Å and 1 C at 1.48 Å", "H1, H2, H3, H4, H5, H6, H7 and H8": "1 C at 1.08 Å", "O1 and O2": "1 C at 1.21 Å", "N": "3 C (2 at 1.40 and 1 at 1.41 Å)", "F1, F2 and F3": "1 C at 1.35 to 1.36 Å"}, "lowest_mixture_of_other_formulas": [{"formula": "C", "share_of_atoms": 0.5}, {"formula": "NH4HF2", "space_group": "Pmna", "share_of_atoms": 0.276, "formation_energy_eV_per_atom": -1.183, "structure_is_from": "the Materials Project"}, {"formula": "(H3O)F", "space_group": "Pnma", "share_of_atoms": 0.172, "formation_energy_eV_per_atom": -1.363, "structure_is_from": "the Materials Project"}, {"formula": "CO2", "space_group": "Pa-3", "share_of_atoms": 0.052, "formation_energy_eV_per_atom": -1.384, "structure_is_from": "the Materials Project"}], "energy_above_that_mixture_meV_per_atom": 269}, "structure": {"cell": {"a": 27.087, "b": 5.589, "c": 7.75, "beta": 95.44}, "sites": [["C", "4a", 0, 0.0156, 0], ["C", "4a", 0.0035, 0.4574, 0.8216], ["C", "4a", 0.0452, 0.1192, 0.9692], ["C", "4a", 0.047, 0.3369, 0.8816], ["C", "4a", 0.1674, 0.1918, 0.3124], ["C", "4a", 0.2226, 0.2057, 0.3243], ["C", "4a", 0.2457, 0.4088, 0.2655], ["C", "4a", 0.2505, 0.0168, 0.3991], ["C", "4a", 0.2971, 0.4224, 0.2805], ["C", "4a", 0.3018, 0.0292, 0.4144], ["C", "4a", 0.3247, 0.232, 0.3547], ["C", "4a", 0.4048, 0.4272, 0.4538], ["C", "4a", 0.4073, 0.0672, 0.3049], ["C", "4a", 0.4573, 0.3639, 0.4401], ["C", "4a", 0.4589, 0.1473, 0.3528], ["H", "4a", 0.0046, 0.3744, 0.2525], ["H", "4a", 0.0795, 0.0296, 0.0141], ["H", "4a", 0.0826, 0.4126, 0.8596], ["H", "4a", 0.2237, 0.4464, 0.7053], ["H", "4a", 0.2323, 0.1398, 0.9456], ["H", "4a", 0.316, 0.4237, 0.7327], ["H", "4a", 0.3242, 0.1158, 0.972], ["H", "4a", 0.4984, 0.3472, 0.0681], ["O", "4a", 0.3878, 0.4025, 0.0242], ["O", "4a", 0.3927, 0.109, 0.7253], ["N", "4a", 0.3769, 0.243, 0.3693], ["F", "4a", 0.1456, 0.3174, 0.1775], ["F", "4a", 0.1489, 0.2805, 0.4562], ["F", "4a", 0.1506, 0.0351, 0.7952]], "relaxed_in": "r²SCAN+rVV10", "before_relaxation": {"source": "a measured one from the Crystallography Open Database", "space_group": "Cc", "cell": {"a": 27.6, "b": 5.633, "c": 7.961, "beta": 95.5}, "sites": [["C", "4a", 0, 0.0226, 0], ["C", "4a", 0.0027, 0.4577, 0.8189], ["C", "4a", 0.0446, 0.1271, 0.9685], ["C", "4a", 0.0457, 0.3421, 0.88], ["C", "4a", 0.1715, 0.204, 0.3043], ["C", "4a", 0.2255, 0.2163, 0.3186], ["C", "4a", 0.2493, 0.4122, 0.2582], ["C", "4a", 0.2528, 0.0283, 0.3958], ["C", "4a", 0.2997, 0.4242, 0.2742], ["C", "4a", 0.3031, 0.0391, 0.4123], ["C", "4a", 0.3265, 0.2356, 0.3508], ["C", "4a", 0.4061, 0.4255, 0.4519], ["C", "4a", 0.408, 0.0711, 0.3023], ["C", "4a", 0.4578, 0.3609, 0.4396], ["C", "4a", 0.459, 0.148, 0.3508], ["H", "4a", 0.0034, 0.3973, 0.2581], ["H", "4a", 0.0743, 0.0511, 0.0075], ["H", "4a", 0.0761, 0.4105, 0.8613], ["H", "4a", 0.2308, 0.4612, 0.7056], ["H", "4a", 0.2367, 0.106, 0.9366], ["H", "4a", 0.3159, 0.4414, 0.7338], ["H", "4a", 0.3217, 0.087, 0.9653], ["H", "4a", 0.499, 0.3776, 0.0605], ["O", "4a", 0.3896, 0.4046, 0.0217], ["O", "4a", 0.3932, 0.1032, 0.7225], ["N", "4a", 0.3784, 0.2447, 0.3667], ["F", "4a", 0.1502, 0.3251, 0.1764], ["F", "4a", 0.1527, 0.2844, 0.4413], ["F", "4a", 0.1539, 0.0181, 0.7876]]}}, "measured": ["Measured at 93 K: a = 27.600 Å, b = 5.633 Å, c = 7.961 Å and β = 95.50° (Nakayama et al., Chemistry of Materials, 2012; COD 4001623). The relaxed volume is 5.2% smaller. In the measured cell, the relaxed fractional coordinates put every atom but H within 0.12 Å of its measured place, and every H within 0.24 Å. A measured place of H is often rough, above all where it was found with X-rays, which hardly see H and put it too near the atom that it is bonded to."], "notes_on_the_results": {"notes": ["Its volume ends 5% smaller than in the measured structure from which it began. The calculation leaves out thermal and zero-point expansion.", "The strongest bonds, judged by their lengths, form separate C₁₅H₈O₂NF₃ groups, and the shortest contact between those is H–O at 2.36 Å. Between atoms other than H it is C–O at 2.80 Å.", "No moments survive from a start with parallel spins.", "The band gap is direct, at the zone-boundary point k = (1, 0, 0). The conduction bands are as low at Γ, to within 0.01 eV. Here k is in the reciprocal axes of the conventional cell."]}, "run_times": {"relaxation_and_ground_state": ["The learned potential PET-MAD, first guess at the structure, which DFT may not use (58 atoms): 35 s on 4 vCPUs (AMD EPYC).", "r²SCAN+rVV10 single point (58 atoms, 25 k-points, spin-polarised): 20 s on 16 vCPUs (AMD EPYC).", "r²SCAN+rVV10 relaxation, 3 runs (58 atoms): from 14 s (25 k-points, 2 steps) to 47 s (25 k-points, 12 steps) on 16 vCPUs (AMD EPYC), summing to 89 s.", "r²SCAN+rVV10 single point with band energies, 2 runs (58 atoms, 25 k-points): 17 s (bands at 10 k-points) and 33 s (bands at 54 k-points) on 16 vCPUs (AMD EPYC).", "Together these used 45 vCPU-minutes."]}}